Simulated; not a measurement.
{"formula": "GaAsO4", "space_group": "P3_121", "property": "the elastic constants, and the bulk, shear and Young's moduli, in a hybrid", "method": {"name": "small strains in a hybrid, starting from the crystal as relaxed in B3LYP", "program": "dft", "run_in": "B3LYP", "as_run": ["The DFT code strained the relaxed crystal in B3LYP. Its stresses are corrected for a coarse k-mesh by runs of r²SCAN."], "in_general": "The crystal is strained slightly along each independent direction, in the hybrid that relaxed it and its own magnetic order. Each cell's atoms are relaxed on a coarse k-mesh, and r²SCAN's change of stress on a fine one corrects for that, except in a magnetic or correlated insulator, or where a strain nearly closes r²SCAN's gap. The moduli are Hill's means at 0 K. The DFT code relaxes the crystal and each strained cell's atoms, and gives the stresses. Our own scripts combine them and fit the constants."}, "notes": ["The DFT code strained the relaxed crystal in B3LYP. Its stresses are corrected for a coarse k-mesh by runs of r²SCAN."], "values": {"bulk_modulus_in_GPa": 34, "shear_modulus_in_GPa": 24, "Young's_modulus_in_GPa": 59}, "structure": {"cell": {"a": 5.153, "c": 11.594}, "sites": [["Ga", "3a", 0.4583, 0, "1/3"], ["As", "3b", 0.458, 0, "5/6"], ["O", "6c", 0.0991, 0.6953, 0.2797], ["O", "6c", 0.1227, 0.7173, 0.7904]], "relaxed_in": "B3LYP", "starting_structure": "a measured one from the Crystallography Open Database"}, "notes_on_the_results": {"notes": ["Elastic constants in GPa (atoms relaxed under strains of about 1%, x along a and y in the plane of a and b): C₁₁ = 55.6, C₁₂ = 17.5, C₁₃ = 21.2, C₃₃ = 81.8, C₄₄ = 31.3, C₁₄ = 2.8.", "A polycrystal, by Hill's mean: bulk modulus 34.1 GPa, shear modulus 24.4 GPa, Young's modulus 59.0 GPa, Poisson's ratio 0.21.", "Held at the hybrid's lattice and not its own, and with its atoms relaxed, r²SCAN gives a bulk modulus of 28.7 GPa and a shear modulus of 23.6 GPa."]}, "run_times": {"this_calculation": ["r²SCAN relaxation in a fixed cell for the elastic constants, 5 runs (18 atoms, 72 k-points): from 10 s (5 steps) to 53 s (6 steps) on 16 vCPUs, summing to 2.1 min.", "B3LYP relaxation in a fixed cell for the elastic constants, 4 runs (18 atoms, 18 k-points, 3 steps): 27 to 54 s each on 16 vCPUs, summing to 2.3 min.", "r²SCAN single point for the elastic constants, 8 runs (18 atoms): from 7 s (18 k-points) to 20 s (72 k-points) on 4 vCPUs, summing to 94 s.", "Together these used 77 vCPU-minutes."]}}